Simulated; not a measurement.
{"formula": "As2Se3", "space_group": "Pnma", "property": "point defect", "of": {"defect": "Se vacancy", "site": ["Se", "4c", 0.2081, 0.25, 0.313]}, "method": {"name": "r²SCAN+rVV10 supercell at one k-point, searched from several starting structures in PBEsol, corrected for its size, and set against HSE06's band edges", "program": "VASP 6.6.1, with our DFT code for the band edges and the permittivity, and pydefect 0.10.1 for the correction", "known_error": "Seven anion vacancies' levels were 0.6 eV from measured ones on average; formation energies were 0.5 eV off for Schottky and Frenkel pairs, nearly all in halides, and a like calculation of neutral oxygen vacancies was 0.8 eV off."}, "notes": ["Only the nearest neighbours are listed, so longer bonds may be left out."], "caution": "Some of these results are doubtful; see the notes after them.", "structure": {"cell": {"a": 11.735, "b": 3.711, "c": 11.447}, "sites": [["As", "4c", 0.0521, 0.25, 0.1738], ["As", "4c", 0.3696, 0.25, 0.9599], ["Se", "4c", 0.0564, 0.25, 0.6239], ["Se", "4c", 0.2081, 0.25, 0.313], ["Se", "4c", 0.3675, 0.25, 0.5557]], "relaxed_in": "r²SCAN+rVV10", "starting_structure": "a calculated one from the Open Quantum Materials Database"}, "values": {"host_band_gap_eV": 1.28, "stable_charges": [2, 0], "further_charges_may_be_stable": true, "transition_levels": [{"charges": "+2/0", "above_valence_band_eV": 0.83, "below_conduction_band_eV": 0.44}], "formation_energy_with_fermi_level_at_valence_band_top_eV": {"+2": -0.58, "0": 1.08}, "formation_energy_with_fermi_level_in_mid_gap_eV": 0.7, "growth_for_these_energies": {"favours_the_defect": "most", "chemical_potentials_from_elements_at_0_K_eV": {"Se": -0.08}, "in_equilibrium_with": ["solid As₄Se₄ from the Materials Project"]}, "opposite_growth": {"chemical_potentials_from_elements_at_0_K_eV": {"Se": -0.08}, "in_equilibrium_with": ["solid AsSe₂ from Alexandria"], "adds_to_formation_energy_eV": 0.01}}, "ground_state": {"method": "r²SCAN+rVV10", "program": "our DFT code", "energy_above_hull_meV_per_atom": 34, "magnetic_order": "none"}, "notes_on_the_results": {"notes": ["The perfect crystal gains by a distortion that a defect or a carrier set off in another calculation, so it is probably unstable at 0 K, and these numbers are for the undistorted form.", "From another starting structure this defect rearranged the whole cell, so a lower form exists, its energies are upper limits, and its levels may be wrong.", "Charges from +2 to 0 were calculated, in a supercell of 60 atoms whose images lie 11.1 Å apart. There, at one mean-value k-point, away from Γ, VASP relaxed nine defect structures with PBEsol, and then, with r²SCAN+rVV10, the best at each charge that the defect held. A relaxation stops, often at its first step in the second functional, once it is predicted to gain under 4 meV more in the first or 8 meV in the second, and that gain is counted. One that runs out of steps may have up to 50 meV left. The size correction (after Kumagai and Oba) uses a static permittivity of 10 to over 200 by axis. Of two sites it is on the one that is lowest at a charge of +2, by 0.06 eV in PBEsol. Its other charges were started only there, and on another site its levels may differ.", "Aligned by the mean electrostatic potential, HSE06's valence-band top lies 0.16 eV below r²SCAN+rVV10's, and its conduction-band bottom 0.23 eV above r²SCAN+rVV10's, whose gap is 0.89 eV with the supercell's settings. Unless it is said below, a deep level stays put while those edges move, so its depth changes by that edge's shift.", "The level (+2/0) takes more than one electron at once (negative U), and there the charge +1 lies 0.44 eV higher by a hydrogen-like estimate.", "At a charge of +2, its 3 nearest As (at first 2.43 to 2.66 Å away) move by 0.2 to 0.8 Å outwards. At a charge of 0, one As atom nearby moves 1.0 Å towards the site, and then has 2 Se at 2.36 to 2.49 Å and 1 As at 2.62 Å.", "It didn't settle on every site, so a lower one may have been missed. No run was made at a negative charge, since the search stops where PBEsol shows no level of the defect's own for more electrons, so such a state isn't ruled out.", "With the Fermi level at the conduction-band bottom, As on Se's site and a distant vacancy of As together cost 2.4 eV less, so there this vacancy may turn into such a pair.", "With the Fermi level less than 0.29 eV above the valence-band top its energy is below zero, so it would form until it had pushed the Fermi level back.", "The remaining notes are on the crystal's structure and ground state.", "The crystal lies 34 meV per atom above another structure of this formula, a measured one (COD 9011471) in space group P2_1/c, whose strongest bonds, judged by their lengths, form layers.", "At its size, the gap in r²SCAN+rVV10 is typically 20 to 40% too narrow, by our tests, and can be under half the real one."]}, "run_times": {"this_property": ["Our DFT code, r²SCAN single point, 2 runs (20 atoms): 15 s (16 k-points) and 38 s (90 k-points) on 4 vCPUs (AMD EPYC).", "Our DFT code, r²SCAN single point with band energies, 3 runs (20 atoms, 48 k-points): from 15 s (bands at 15 k-points) to 61 s (bands at 89 k-points) on 16 vCPUs, summing to 93 s.", "Our DFT code, r²SCAN single point with band energies (20 atoms, 48 k-points, bands at 4 k-points): 29 s on 4 vCPUs (AMD EPYC).", "Our DFT code, HSE06 single point with band energies (20 atoms, 32 k-points, bands at 4 k-points): 4.0 min on 32 vCPUs (AMD EPYC).", "Our DFT code, r²SCAN DFPT Γ-point phonons, permittivity and Born charges with their ground state (20 atoms, 48 k-points, 400-point k-mesh for the field's response in a reduced basis): 48 min on 16 vCPUs (AMD EPYC).", "Our DFT code, r²SCAN DFPT permittivity and Born charges with their ground state (20 atoms, 180 k-points, further k-points of its own for the field's response): 6.8 min on 16 vCPUs (AMD EPYC).", "Our DFT code, r²SCAN DFPT Γ-point phonons with their ground state (20 atoms, 180 k-points): 4.2 min on 16 vCPUs (AMD EPYC).", "pydefect, finite-size charge corrections, 8 runs: 2 to 3 s each on 4 vCPUs (Intel Xeon), summing to 19 s.", "Its runs, timed or not, include those on the perfect crystal, and any on an element, but not those behind its hull of competing phases."]}}